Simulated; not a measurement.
{"material": "amorphous B₀.₅Be₀.₅O₀.₉₁N₀.₂₃ on 4H-SiC", "family": "amorphous insulators on GaN and silicon carbide", "design": {"channel": "4H-SiC", "host": "B", "guest": "Be", "share": 0.5, "nitrogen": 0.2}, "what": "band alignment of amorphous B₀.₅Be₀.₅O₀.₉₁N₀.₂₃ on 4H-SiC(0001)", "method": "The line-up is the mean of 10 stacks in r²SCAN, and the insulator's edges are the median of 6 vibrating cells in dielectric-dependent PBE0. All were quenched with the learned potential PET-MAD. The channel's edges are HSE06's, with spin–orbit coupling. The code is our DFT code, but for the channel's lattice and spin–orbit shift and the permittivity, which are VASP's. The interfaces are abrupt, with no interlayer. A stack has a gap if r²SCAN gives it over 0.3 eV at its one k-point. The others are averaged in, and the barriers are unsound if they are the majority. The optical permittivity is from r²SCAN in VASP.", "check_against_measurements": {"summary": "Barriers for holes were compared with 18 photoemission values from three groups, mostly of simple oxides on GaN. A change of insulator within one group's values was 0.63 eV off, against 1.03 eV for predicting no change, but among the metal oxides alone it was hardly better than predicting no change. Barriers for electrons failed the same check (1.6 eV off, no better than no change), and oxynitrides, the interface's own dipole and the other properties are unchecked.", "properties": {"barrier for holes": {"bar": "missed, with an error in a change of 0.63 eV, where 0.5 was allowed and predicting no change gives 1.03", "least_change_taken_as_resolved": "0.65 eV"}}, "failed": {"barrier for electrons": "an error in a change of 1.63 eV, against a bar of 0.50 and 1.60 for predicting no change"}}, "known_limit": "Against 12 measured cases on GaN and SiC, ten of this method's conduction edges were within about 0.8 eV, as often high as low. MgO's was about 3 eV too low, and that of an oxide of Al and Ti 1.5 eV too high. So a change in the barrier for electrons between insulators was no better than predicting none.", "caveats": ["By our own rule, a cell is partly crystallised if its cations' strongest Bragg peak is over half a perfect crystal's. Glassy ones have 0.15 to 0.4 of it, and some lie between.", "The hybrid's gaps of these glasses can miss those of real films by about 2 eV either way. Silica's is 9.9 eV against a measured 8.9 (Afanas'ev and Stesmans, 2000), and MgO's barriers on GaN are 2.3 eV for holes and 0.1 for electrons, against a measured 1.2 and 2.8 (Supardan and colleagues, 2019)."], "percent_of_stacks_with_a_gap": 100.0, "channel_gap_ev": 3.137, "values": {"electron_barrier_ev": 2.316, "hole_barrier_ev": 2.174, "insulator_gap_ev": 7.627, "density_g_cm3": 2.071, "optical_permittivity": 2.572}, "standard_errors_of_sampling": {"electron_barrier_ev": 0.174, "hole_barrier_ev": 0.156, "insulator_gap_ev": 0.15, "density_g_cm3": 0.03, "optical_permittivity": 0.017}, "partly_crystallised_but_counted_with_the_rest": {"stacks": "0 of 10", "cells_of_the_glass": "0 of 6"}, "definitions": "The barrier for holes is the channel's valence edge less the insulator's, and that for electrons is the insulator's conduction edge less the channel's. By our own rule, the glass's valence edge passes over one filled level for every 20 anions, which in oxides usually puts it 0.2 to 0.7 eV under the highest, and with nitrogen can put it further. Its conduction edge passes over up to as many empty levels that are spread over fewer than ten atoms.", "run_times": ["r²SCAN and HSE06 on the channel's crystal in our DFT code (8 atoms): 8 s on 16 vCPUs (Intel Xeon).", "melt, quench and vibrations of the glass with PET-MAD, 6 runs (145 atoms): 2,279 to 2,402 s each on 4 vCPUs (AMD EPYC, Intel Xeon).", "r²SCAN relaxation of the glass in our DFT code, 6 runs (145 atoms): 237 to 448 s each on 16 vCPUs (Intel Xeon).", "levels of the glass in our DFT code, once with HSE06 and twice with dielectric-dependent PBE0, 6 runs (145 atoms): 210 to 900 s each on 16 vCPUs (Intel Xeon).", "melt and quench of the insulator on the channel with PET-MAD, 10 runs (316 atoms): 1,081 to 1,471 s each on 16 vCPUs (AMD EPYC, Intel Xeon).", "r²SCAN relaxation of the stack in our DFT code, 10 runs (412 atoms): 221 to 407 s each on 16 vCPUs (Intel Xeon)."]}